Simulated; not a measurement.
{"formula": "Co2Ru2Ir5", "space_group": "P-1", "property": "relaxed structure and formation energy", "method": {"name": "r²SCAN", "program": "our DFT code", "known_error": "On magnetic metals in our tests, it missed measured formation enthalpies by 0.08 eV per atom and volumes by 2% on average. Its competing phases and elements may have used any of our builds. Put on one zero, their energies agreed within 0.13 meV per atom in nine of ten, but about one magnetic run in fifty ended in another state."}, "notes": ["A learned potential took the relaxation's first steps, and DFT finished it. No distortion of lower symmetry was looked for, except any that an order of spins or orbitals brings, so the crystal may be unstable against one.", "The values with spin–orbit coupling rest on a further run, with no atom moved and the spins started along c. All the others leave it out. In our tests on six compounds, our DFT code and VASP differed by 0.01 eV per atom on average in the coupling's effect on the formation energy.", "The hull is built from a list of measured and predicted phases of these elements, in the same method. Most of those were relaxed by a learned potential and then loosely by DFT, which in a few left the potential's cell as it was.", "In our tests the cohesive energies of 22 transition metals missed by 0.4 eV per atom on average, and a compound carries its elements' errors in proportion.", "The states at the Fermi level are averaged over about 0.1 eV.", "A label such as Ir1 counts that element's sites, in the structure's order.", "The formation energy is relative to ferromagnetic fcc Co (lower in r²SCAN than its usual form), hcp Ru and fcc Ir.", "Our list of phases has no other structure of this formula, so none was compared.", "r²SCAN puts the magnetic metals Cr, Fe and Co too low in energy beside many of their compounds, so one that has been made can seem unstable, most of all where that element is among its competing phases. In our tests, the formation energies of CoSb, Co₂P, Zr₂Co, HfCo₂, FeGe, FeSi and Cr₃Si lay about 0.1 to 0.2 eV per atom above measured ones, but those of Pt's alloys with Cr or Fe (CrPt₃, FePt, FePt₃ and Fe₃Pt) lay about as far below.", "r²SCAN can give a metal moments that are too large, or that the real one lacks, and can choose the wrong order."], "structure": {"cell": {"a": 4.608, "b": 4.607, "c": 7.055, "alpha": 71.17, "beta": 71.26, "gamma": 60.05}, "sites": [["Co", "2i", 0.2182, 0.5561, 0.3341], ["Ru", "2i", 0.3349, 0.3345, 0.0018], ["Ir", "1a", 0, 0, 0], ["Ir", "2i", 0.1094, 0.7739, 0.6684], ["Ir", "2i", 0.4433, 0.1121, 0.6672]], "relaxed_in": "r²SCAN", "before_relaxation": {"source": "a calculated one from the Alexandria database", "space_group": "P-1", "cell": {"a": 4.625, "b": 4.631, "c": 7.078, "alpha": 71.18, "beta": 71.44, "gamma": 60.12}, "sites": [["Co", "2i", 0.2258, 0.5563, 0.3307], ["Ru", "2i", 0.3359, 0.3346, 0.001], ["Ir", "1a", 0, 0, 0], ["Ir", "2i", 0.1076, 0.774, 0.667], ["Ir", "2i", 0.4383, 0.1168, 0.6662]]}}, "values": {"formation_energy_eV_per_atom": 0.045, "energy_above_hull_meV_per_atom": 79, "cohesive_energy_eV_per_atom": 6.36, "band_gap_eV": 0.0, "states_at_fermi_level_per_eV_per_atom": 1.06, "unenhanced_sommerfeld_coefficient_mJ_per_K2_per_mol_of_atoms": 2.5, "density_g_per_cm3": 17.66, "volume_Å3_per_atom": 13.39, "magnetic_order": "antiferromagnetic", "kind_of_order_is_decided_in_this_method": true, "net_moment_μB_per_formula_unit": 0.0, "formation_energy_with_spin_orbit_eV_per_atom": 0.035, "band_gap_with_spin_orbit_eV": 0.0, "states_at_fermi_level_with_spin_orbit_per_eV_per_atom": 1.06, "dimensions_of_bonding": 3, "is_polar": false, "nearest_neighbours_Å": {"Co–Ir": 2.63, "Ru–Ru": 2.63, "Ru–Ir": 2.65}, "neighbours": {"Co": "9 Ir at 2.63 to 2.68 Å, 2 Ru at 2.65 and 2.69 Å and 1 Co at 2.65 Å [cuboctahedron]", "Ru": "3 Ru (1 at 2.63 and 2 at 2.68 Å), 2 Co at 2.65 and 2.69 Å and 7 Ir at 2.65 to 2.68 Å [cuboctahedron]", "Ir1": "6 Ru (4 at 2.65 and 2 at 2.68 Å), 4 Ir at 2.67 Å and 2 Co at 2.67 Å [cuboctahedron]", "Ir2": "4 Co at 2.63 to 2.68 Å, 6 Ir at 2.64 to 2.70 Å and 2 Ru at 2.66 and 2.67 Å [cuboctahedron]", "Ir3": "4 Co (1 at 2.64 and 3 at 2.67 Å), 6 Ir at 2.64 to 2.70 Å and 2 Ru at 2.66 and 2.68 Å [cuboctahedron]"}, "lowest_mixture_of_other_formulas": [{"formula": "RuIr5", "space_group": "Cmmm", "share_of_atoms": 0.5, "formation_energy_eV_per_atom": -0.038, "structure_is_from": "Alexandria"}, {"formula": "RuIr", "space_group": "Pmma", "share_of_atoms": 0.278, "formation_energy_eV_per_atom": -0.052, "structure_is_from": "our own calculations"}, {"formula": "Co", "share_of_atoms": 0.222}], "energy_above_that_mixture_meV_per_atom": 79}, "run_times": {"relaxation_and_ground_state": ["The learned potential PET-OMat, first guess at the structure, which DFT may not use (9 atoms): 10 s on 4 vCPUs (AMD EPYC).", "Our DFT code, r²SCAN single point (9 atoms, 90 k-points, spin-polarised): 23 s on 4 vCPUs (Intel Xeon).", "Our DFT code, r²SCAN single point, 27 runs: from 14 s (9 atoms, 420 k-points, light settings) to 2.2 min (9 atoms, 792 k-points, spin-polarised) on 16 vCPUs, summing to 23 min.", "Our DFT code, r²SCAN relaxation, 5 runs (spin-polarised): from 34 s (9 atoms, 320 k-points, 5 steps) to 2.3 min (18 atoms, 160 k-points, 5 steps) on 16 vCPUs (Intel Xeon), summing to 7.5 min.", "Our DFT code, r²SCAN single point with band energies, 2 runs (18 atoms, 396 k-points, bands at 226 k-points, spin-polarised): 1.7 min each on 16 vCPUs (AMD EPYC).", "Our DFT code, r²SCAN single point with density of states (18 atoms, 112 k-points, 896-point k-mesh for the density of states, spin-polarised): 52 s on 16 vCPUs (AMD EPYC).", "Our DFT code, r²SCAN+SOC single point with density of states (18 atoms, 112 k-points, 896-point k-mesh for the density of states): 3.5 min on 16 vCPUs (AMD EPYC).", "Together these used 10 vCPU-hours."]}}